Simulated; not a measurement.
{"formula": "MgV4O9", "space_group": "P4/n", "property": "effective masses", "method": {"name": "r²SCAN+U without spin–orbit coupling or phonons, as the bare bands' conductivity masses, averaged over each edge's carriers at 300 K", "program": "The DFT code and BoltzTraP2 26.3.1"}, "notes": ["A carrier's mass is the harmonic mean over directions.", "The distance to the next band is the least at one k-point, among the states within 0.1 eV of the edge.", "The moments are held in their order, which a real crystal may have lost at 300 K. Another order, even of nearly the same energy, can halve or double a heavy mass.", "These masses can depend strongly on the U, and with the same U two codes differed by a quarter in one of our tests. Real carriers in such a crystal may hop as small polarons, which are left out.", "Coordinates of k are in the reciprocal axes of the conventional cell.", "The remaining notes are on the crystal's structure and ground state.", "r²SCAN+U can choose the wrong magnetic order, or give one to a crystal that really has none.", "A U can give moments to a compound with one d electron that really has none, as it does the metal SrVO₃, and VO₂, whose ions really pair."], "caution": "Some of these results are doubtful; see the notes after them.", "structure": {"origin_choice": 2, "cell": {"a": 8.165, "c": 4.821}, "sites": [["Mg", "2c", 0.25, 0.25, 0.317], ["V", "8g", 0.0338, 0.6584, 0.1401], ["O", "2a", 0.25, 0.75, 0], ["O", "8g", 0.0138, 0.3164, 0.5376], ["O", "8g", 0.0472, 0.1455, 0.0426]], "relaxed_in": "r²SCAN+U (U = 1 eV on V)", "starting_structure": "a calculated one from the Alexandria database"}, "values": {"electron_mass_mₑ": 13, "electron_masses_by_direction_mₑ": {"in the ab plane": 9.8, "along c": 38}, "electron_density_of_states_mass_mₑ": 11, "effective_density_of_conduction_states_at_300_K_per_cm3": 9e+20, "conduction_bottom_at": "near k = (0, 0, 0.26)", "distance_to_the_next_conduction_band_of_its_spin_eV": 0.07, "hole_mass_mₑ": 22, "hole_masses_by_direction_mₑ": {"in the ab plane": 18, "along c": 42}, "hole_density_of_states_mass_mₑ": 23, "effective_density_of_valence_states_at_300_K_per_cm3": 2.8e+21, "valence_top_at": "Γ", "distance_to_the_next_valence_band_of_its_spin_eV": 0.0}, "ground_state": {"method": "r²SCAN+U", "program": "dft", "energy_above_hull_meV_per_atom": 57, "magnetic_order": "antiferromagnetic"}, "notes_on_the_results": {"notes": ["Two bands of one spin meet at the valence top.", "HSE06 puts the valence top at X, so the holes' masses may differ from these.", "The gap of these bands, 2.29 eV, is well under HSE06's, 3.89, but HSE06 can overstate the gaps of such compounds, so either may be the nearer."], "on_the_method": {"known_error": "We have no test on magnets or on bands as narrow as its electrons' and holes', whose masses depend strongly on the functional and the U, and whose real carriers often hop as small polarons."}}, "run_times": {"this_property": ["r²SCAN+U single point with band energies, 6 runs (28 atoms, 128 k-points, spin-polarised): from 25 s (bands at 1 k-point) to 2.5 min (bands at 320 k-points) on 16 vCPUs (AMD EPYC), summing to 7.5 min.", "BoltzTraP2, band interpolation and Boltzmann transport (28 atoms, 24 bands, 179 irreducible k-points): 9 s on 4 vCPUs (AMD EPYC).", "Together these used 2.0 vCPU-hours."]}}